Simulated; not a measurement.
{"formula": "Ba2ZnFeO6", "space_group": "Fm-3m", "property": "band gap", "method": {"name": "HSE06, without phonons or spin–orbit coupling", "program": "dft", "known_error": "In our tests HSE06 and r²SCAN disagreed on which magnets are half-metals, as on Co₂MnSi and Co₂FeSi, and we have no test of one spin's gap against measurement."}, "notes": ["HSE06 exaggerates a metal's splitting of the spins, and can make a half-metal of one that really has no such gap, or no moments.", "The calculation keeps the crystal's symmetry, so it could miss a gap that needs orbitals or charges to order, or atoms to pair.", "The remaining notes are on the crystal's structure and ground state.", "r²SCAN+U can choose the wrong magnetic order, or give one to a crystal that really has none."], "caution": "The crystal's structure or ground state is in some doubt; see the notes after the results.", "structure": {"cell": {"a": 7.969}, "sites": [["Ba", "8c", 0.25, 0.25, 0.25], ["Zn", "4a", 0, 0, 0], ["Fe", "4b", 0.5, 0.5, 0.5], ["O", "24e", 0.2637, 0, 0]], "relaxed_in": "r²SCAN+U (U = 2.5 eV on Fe)", "starting_structure": "a calculated one from the Alexandria database"}, "values": {"band_gap_eV": 0.0}, "ground_state": {"method": "r²SCAN+U", "program": "dft", "energy_above_hull_meV_per_atom": 114, "band_gap_eV": 0.0, "magnetic_order": "ferromagnetic"}, "notes_on_the_results": {"notes": ["It is a half-metal in HSE06: the majority spin has a gap of 0.99 eV, with the Fermi level about 0.4 eV above the gap's lower edge.", "In r²SCAN+U it isn't a half-metal.", "The remaining notes are on the crystal's structure and ground state.", "The Fe ions lie on a symmetry axis and, by a rough count from the net moment, may have their d level partly filled. Uniform strains that split it led to no clearly lower state, but no run started from a Jahn–Teller distortion that alternates from ion to ion. So r²SCAN+U could have missed a gap that needs such a distortion, or an order of the orbitals or charges.", "The crystal comes out as a metal with its U, which suits insulators: a U favours moments, and an order of charges or orbitals that would open a gap can be missed."]}, "run_times": {"this_property": ["HSE06 single point with band energies, 2 runs (10 atoms, 5×5×5 k-mesh, bands at 8 k-points, spin-polarised): 37 s each on 16 vCPUs (AMD EPYC).", "PBEsol+U single point, 6 runs (10 atoms, 3×3×3 k-mesh, spin-polarised): 6 to 10 s each on 4 vCPUs (AMD EPYC), summing to 44 s.", "PBEsol+U search for the lowest filling of the orbitals (10 atoms, 3×3×3 k-mesh, spin-polarised, light settings): 15 s on 4 vCPUs (AMD EPYC).", "Together these used 24 vCPU-minutes."]}}